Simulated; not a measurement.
{"formula": "C15H13Br2CoN5S", "space_group": "P-1", "property": "electric field gradients and quadrupole couplings", "method": {"name": "r²SCAN+rVV10", "program": "dft", "known_error": "In our tests on 74 crystals, none a known magnet or with a U, 83 quadrupole couplings lay typically 10% from the measured ones, but small ones can be far off, and in four salts with nearly degenerate d orbitals Fe's Mössbauer splittings were mostly 1.6 to 3 times too large."}, "notes": ["The gradients are for atoms at rest. Vzz is the tensor's principal value of largest size. A coupling is the size of eQVzz/h, for the isotope's tabulated quadrupole moment Q (Stone, IAEA, INDC(NDS)-0833, 2021). A site's number counts its element's sites in the structure's order.", "The gradients are those of the magnetic state, whose order, uneven filling of the orbitals or slight distortion can give a site a gradient or an asymmetry that the structure's symmetry forbids. Where it makes a site's atoms differ, the largest is given. An NQR line leaves out the hyperfine field of that order, which would split it.", "Our tests had no ²H, and no ¹⁴N in a molecule. Where water or a CH₃, NH₃ or NH₄ group turns, a measured coupling is an average, and can be far smaller.", "The remaining notes are on the crystal's structure and ground state.", "Without a U, the gap in r²SCAN+rVV10 of a compound with moments on an open d shell can be several times too narrow.", "r²SCAN+rVV10 can choose the wrong magnetic order, or give one to a crystal that really has none."], "caution": "Some of these results are doubtful; see the notes after them.", "values": {"sites": {"Co": {"Vzz_1e21_V_per_m2": 4.22, "asymmetry": 0.69, "isotope": "59Co", "quadrupole_coupling_size_MHz": 42.8, "highest_NQR_line_MHz": 8.71}, "C1": {"Vzz_1e21_V_per_m2": 3.05, "asymmetry": 0.34}, "C2": {"Vzz_1e21_V_per_m2": 3.17, "asymmetry": 0.1}, "C3": {"Vzz_1e21_V_per_m2": 3.58, "asymmetry": 0.04}, "C4": {"Vzz_1e21_V_per_m2": 3.6, "asymmetry": 0.77}, "C5": {"Vzz_1e21_V_per_m2": -4.16, "asymmetry": 0.07}, "C6": {"Vzz_1e21_V_per_m2": 2.88, "asymmetry": 0.34}, "C7": {"Vzz_1e21_V_per_m2": -1.56, "asymmetry": 0.52}, "C8": {"Vzz_1e21_V_per_m2": 3.07, "asymmetry": 0.11}, "C9": {"Vzz_1e21_V_per_m2": 3.12, "asymmetry": 0.1}, "C10": {"Vzz_1e21_V_per_m2": 2.96, "asymmetry": 0.35}, "C11": {"Vzz_1e21_V_per_m2": 3.51, "asymmetry": 0.83}, "C12": {"Vzz_1e21_V_per_m2": 2.32, "asymmetry": 0.09}, "C13": {"Vzz_1e21_V_per_m2": 3.43, "asymmetry": 0.03}, "C14": {"Vzz_1e21_V_per_m2": 3.15, "asymmetry": 0.1}, "C15": {"Vzz_1e21_V_per_m2": 2.93, "asymmetry": 0.36}, "N1": {"Vzz_1e21_V_per_m2": -4.67, "asymmetry": 0.02, "isotope": "14N", "quadrupole_coupling_size_MHz": 2.31, "highest_NQR_line_MHz": 1.74}, "N2": {"Vzz_1e21_V_per_m2": -9.23, "asymmetry": 0.65, "isotope": "14N", "quadrupole_coupling_size_MHz": 4.56, "highest_NQR_line_MHz": 4.17}, "N3": {"Vzz_1e21_V_per_m2": -6.61, "asymmetry": 0.93, "isotope": "14N", "quadrupole_coupling_size_MHz": 3.27, "highest_NQR_line_MHz": 3.21}, "N4": {"Vzz_1e21_V_per_m2": -6.39, "asymmetry": 0.93, "isotope": "14N", "quadrupole_coupling_size_MHz": 3.16, "highest_NQR_line_MHz": 3.1}, "N5": {"Vzz_1e21_V_per_m2": -9.17, "asymmetry": 0.67, "isotope": "14N", "quadrupole_coupling_size_MHz": 4.53, "highest_NQR_line_MHz": 4.15}, "H1": {"Vzz_1e21_V_per_m2": 2.84, "asymmetry": 0.06, "isotope": "2H", "quadrupole_coupling_size_MHz": 0.196, "highest_NQR_line_MHz": 0.15}, "H2": {"Vzz_1e21_V_per_m2": 2.84, "asymmetry": 0.07, "isotope": "2H", "quadrupole_coupling_size_MHz": 0.196, "highest_NQR_line_MHz": 0.15}, "H3": {"Vzz_1e21_V_per_m2": 2.83, "asymmetry": 0.07, "isotope": "2H", "quadrupole_coupling_size_MHz": 0.195, "highest_NQR_line_MHz": 0.15}, "H4": {"Vzz_1e21_V_per_m2": 2.84, "asymmetry": 0.06, "isotope": "2H", "quadrupole_coupling_size_MHz": 0.196, "highest_NQR_line_MHz": 0.15}, "H5": {"Vzz_1e21_V_per_m2": 2.91, "asymmetry": 0.05, "isotope": "2H", "quadrupole_coupling_size_MHz": 0.201, "highest_NQR_line_MHz": 0.154}, "H6": {"Vzz_1e21_V_per_m2": 2.85, "asymmetry": 0.07, "isotope": "2H", "quadrupole_coupling_size_MHz": 0.197, "highest_NQR_line_MHz": 0.151}, "H7": {"Vzz_1e21_V_per_m2": 2.87, "asymmetry": 0.05, "isotope": "2H", "quadrupole_coupling_size_MHz": 0.198, "highest_NQR_line_MHz": 0.151}, "H8": {"Vzz_1e21_V_per_m2": 2.68, "asymmetry": 0.04, "isotope": "2H", "quadrupole_coupling_size_MHz": 0.185, "highest_NQR_line_MHz": 0.141}, "H9": {"Vzz_1e21_V_per_m2": 2.75, "asymmetry": 0.06, "isotope": "2H", "quadrupole_coupling_size_MHz": 0.19, "highest_NQR_line_MHz": 0.145}, "H10": {"Vzz_1e21_V_per_m2": 2.74, "asymmetry": 0.03, "isotope": "2H", "quadrupole_coupling_size_MHz": 0.19, "highest_NQR_line_MHz": 0.144}, "H11": {"Vzz_1e21_V_per_m2": 2.71, "asymmetry": 0.04, "isotope": "2H", "quadrupole_coupling_size_MHz": 0.187, "highest_NQR_line_MHz": 0.142}, "H12": {"Vzz_1e21_V_per_m2": 2.84, "asymmetry": 0.07, "isotope": "2H", "quadrupole_coupling_size_MHz": 0.196, "highest_NQR_line_MHz": 0.151}, "H13": {"Vzz_1e21_V_per_m2": 2.88, "asymmetry": 0.05, "isotope": "2H", "quadrupole_coupling_size_MHz": 0.199, "highest_NQR_line_MHz": 0.152}, "S": {"Vzz_1e21_V_per_m2": 22.1, "asymmetry": 0.25, "isotope": "33S", "quadrupole_coupling_size_MHz": 37.0, "highest_NQR_line_MHz": 18.7}, "Br1": {"Vzz_1e21_V_per_m2": 19.3, "asymmetry": 0.08, "Vzz_axis": "towards a neighbouring Co", "isotope": "79Br", "quadrupole_coupling_size_MHz": 144, "highest_NQR_line_MHz": 71.9}, "Br2": {"Vzz_1e21_V_per_m2": 20.3, "asymmetry": 0.05, "Vzz_axis": "towards a neighbouring Co", "isotope": "79Br", "quadrupole_coupling_size_MHz": 152, "highest_NQR_line_MHz": 75.9}}}, "structure": {"cell": {"a": 8.343, "b": 8.849, "c": 13.58, "alpha": 77.6, "beta": 80.09, "gamma": 68.91}, "sites": [["Co", "2i", 0.1798, 0.1086, 0.1832], ["C", "2i", 0.0169, 0.7142, 0.2422], ["C", "2i", 0.0494, 0.777, 0.319], ["C", "2i", 0.086, 0.1451, 0.614], ["C", "2i", 0.1526, 0.2707, 0.7639], ["C", "2i", 0.1886, 0.8654, 0.8466], ["C", "2i", 0.2063, 0.6027, 0.6613], ["C", "2i", 0.2113, 0.3729, 0.9868], ["C", "2i", 0.2551, 0.1301, 0.6226], ["C", "2i", 0.2652, 0.6829, 0.5708], ["C", "2i", 0.2906, 0.1939, 0.698], ["C", "2i", 0.3195, 0.5282, 0.7352], ["C", "2i", 0.3611, 0.8432, 0.8635], ["C", "2i", 0.4328, 0.687, 0.5555], ["C", "2i", 0.4567, 0.3873, 0.3689], ["C", "2i", 0.4869, 0.5325, 0.7226], ["N", "2i", 0.0513, 0.8801, 0.8324], ["N", "2i", 0.1511, 0.286, 0.9402], ["N", "2i", 0.1866, 0.3341, 0.8436], ["N", "2i", 0.2619, 0.4484, 0.8304], ["N", "2i", 0.2804, 0.4745, 0.9182], ["H", "2i", 0.0614, 0.0918, 0.5559], ["H", "2i", 0.0746, 0.6026, 0.6749], ["H", "2i", 0.1188, 0.6572, 0.1871], ["H", "2i", 0.1802, 0.7695, 0.3242], ["H", "2i", 0.1786, 0.7445, 0.5126], ["H", "2i", 0.3272, 0.3814, 0.3805], ["H", "2i", 0.3603, 0.0655, 0.5717], ["H", "2i", 0.3617, 0.9378, 0.9035], ["H", "2i", 0.4219, 0.1793, 0.708], ["H", "2i", 0.4148, 0.7235, 0.91], ["H", "2i", 0.4414, 0.849, 0.7912], ["H", "2i", 0.4311, 0.5263, 0.2167], ["H", "2i", 0.4763, 0.75, 0.4842], ["S", "2i", 0.2069, 0.3576, 0.115], ["Br", "2i", 0.237, 0.0842, 0.354], ["Br", "2i", 0.3802, 0.878, 0.1176]], "relaxed_in": "r²SCAN+rVV10", "starting_structure": "a measured one from the Crystallography Open Database"}, "ground_state": {"method": "r²SCAN+rVV10", "program": "dft", "energy_above_hull_meV_per_atom": 319, "magnetic_order": "antiferromagnetic", "kind_of_order_is_decided_in_this_method": false}, "notes_on_the_results": {"notes": ["By Löwdin's projections, Br1's p orbital along the axis of Vzz holds 1.77 electrons, and the two across it 1.94 each on average; Br2's p orbital along the axis of Vzz holds 1.76 electrons, and the two across it 1.94 each on average. These counts move charge from anions to cations, so they compare only between sites with like neighbours, and to about 0.03 electron. In our tests an imbalance of under 0.2 electron followed the gradient poorly.", "Where the asymmetry is near 1, Vzz's sign and axis say little.", "The remaining notes are on the crystal's structure and ground state.", "The magnetic order is undecided, since the lowest states are too close to rank with confidence."]}, "run_times": {"this_property": ["r²SCAN+rVV10 single point with electric field gradients (74 atoms, 60 k-points, spin-polarised): 6.7 min on 16 vCPUs (Intel Xeon).", "r²SCAN+rVV10 single point (74 atoms, 60 k-points, spin-polarised): 10 min on 16 vCPUs (Intel Xeon).", "Together these used 4.5 vCPU-hours."]}}